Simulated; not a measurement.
{"formula": "TaNi2Cu", "space_group": "Pmmn", "property": "Bader charges", "method": {"name": "r²SCAN, with Bader's analysis of the density", "program": "our DFT code", "known_error": "In our tests on over 100 crystals, our DFT code's and VASP's mean charges of an element differed by 0.01 e in the median, and by about 0.3 e at most, in perchlorates, where our DFT code's match a calculation with all the electrons."}, "notes": ["A Bader charge is not an oxidation state: in a salt it's usually smaller, and in an alloy it also counts how the atoms share the space.", "Our own script averages the atoms' charges, and gives any maximum of the density on a bond between two like atoms of a non-metal or metalloid to those atoms.", "Electrons between the atoms, as in an electride, count as an atom's unless the density has a maximum there.", "The values leave out spin–orbit coupling."], "structure": {"origin_choice": 2, "cell": {"a": 4.293, "b": 5.196, "c": 4.416}, "sites": [["Ta", "2a", 0.25, 0.25, 0.1647], ["Ni", "4e", 0.25, 0.5017, 0.6709], ["Cu", "2b", 0.25, 0.75, 0.1899]], "relaxed_in": "r²SCAN", "starting_structure": "a calculated one from the Alexandria database"}, "values": {"mean_charges_e": {"Ta": 1.33, "Ni": -0.51, "Cu": -0.3}, "mean_basin_volumes_Å3": {"Ta": 12.9, "Ni": 12.3, "Cu": 11.7}}, "ground_state": {"method": "r²SCAN", "program": "our DFT code", "energy_above_hull_meV_per_atom": 33, "magnetic_order": "none"}, "run_times": {"this_property": ["Our DFT code, r²SCAN single point with Bader charges (8 atoms, 896 k-points): 40 s on 4 vCPUs (AMD EPYC)."]}}